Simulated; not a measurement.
{"film": "amorphous In–Ga–Zn oxide (In:Ga:Zn = 3:1:2)", "defect": "none", "method": "Plane-wave PAW DFT in VASP 6.6.1, with the potentials In_d, Ga_d_GW, Zn, O and H, at 450 eV, in a periodic amorphous cell of about 72 metal atoms, made self-consistent at the one k-point (¼, ¼, ¼). Each run begins with a rough one in PBEsol, which in a charged cell gives a BRMIX warning, as it starts from neutral atoms. Every run is a single point at a structure that r²SCAN relaxed in our DFT code, in a cell that a learned potential had quenched. The O K edge is the absorption of X-rays by one O's 1s electron, in the dipole approximation, as the mean of three polarisations. The cell is made self-consistent, without spin, with a whole 1s electron or half of one taken from that O and from the cell, in the meta-GGA r²SCAN or LAK. With that density held, the empty levels are found at four special k-points. A line's energy is its level, plus the cost in total energy of the whole hole in the same functional, plus one constant for each method, which puts crystalline ZnO's highest peak at 537.6 eV, the median of seven published spectra, which span 1.1 eV. Lines are Gaussians, 1 eV wide at half height, and there are no vibrations or excitations of a second electron. Everything is for 528 to 548 eV. The edge is where the cross-section first reaches 0.25 Mb, the mean energy is weighted by it, and a peak is a maximum that stands out by 3% of the highest. An initial-state shift is the depth of r²SCAN's 1s level with no hole, less the mean in the perfect cell. The O were drawn at random. In, Ga and Zn count as bonded to O within 2.65, 2.35 and 2.5 Å, and to H within 2.45, 2.2 and 2.25, and H to O within 1.3.", "film's_making": "The film is modelled by 7 cubic, periodic and stoichiometric cells of 168 atoms, with no surface and no hydrogen of their own. A learned potential cooled each from a melt, at 10 K/ps from 1,900 to 700 K, at no pressure. 1 more of this film's cells was dropped for beginning to crystallise. r²SCAN relaxed the cells to zero pressure, though a cube keeps a shear stress of about 1 GPa, and aged them: it put a vacancy (neutral, and +2) or a proton at each O, or a hydride beside each metal atom, relaxed, undid that and relaxed again, and kept any form that was over 0.04 eV lower with no O–O or metal–metal bond. A wider search can still find lower ones. A sputtered or ALD film isn't made so, and its structure may differ.", "known_errors": "At three sites in r²SCAN with a whole hole, a 3×3×3 mesh in place of the four k-points changed the cross-section by 1% on average, and moved the edge and peaks by at most 0.1 eV, though a faint peak can come or go. No larger cell was tried, and no second code has repeated a spectrum.", "lab_check": "Six measured peaks of crystalline β-Ga₂O₃, In₂O₃ and Mg(OH)₂ were compared with our nearest ones. On the scale that we had fixed beforehand, from the highest peaks of ZnO and MgO, r²SCAN's with a whole hole were 1.0 eV off on average, or 30% of the peaks' spacing, which misses our bar of 15%. That matched different peaks of MgO, so after seeing the spectra we set the scale here on ZnO alone. On it the miss is 0.5 eV (15%) with a whole hole in either functional, which is no fresh test. Half a hole does as well on the oxides, but gives no separate first peak in the hydroxide. The heights weren't checked, and we found no measured spectrum of a film like these or of a defect.", "series": "O K edges: perfect cells of amorphous In–Ga–Zn oxide (In:Ga:Zn = 3:1:2)", "cell": {"name": "cell 6", "atoms": "In36 Ga12 Zn24 O96", "side_Å": 12.86, "film's_density_g/cm³": 6.19}, "atoms": [{"O": "atom 125", "neighbours_(and_how_many_O_each_metal_has)": "Ga at 1.86 Å (4 O), Zn at 1.86 Å (4 O), In at 2.18 Å (6 O)", "initial-state_shift_in_r²SCAN_eV": -0.06, "cross-section_in_Mb_at_every_0.5_eV_from_528_eV": {"r²SCAN, whole hole": "0.00 0.00 0.00 0.00 0.00 0.02 0.05 0.11 0.23 0.44 0.68 0.94 1.12 1.14 0.98 0.72 0.60 0.61 0.70 0.77 0.78 0.76 0.66 0.54 0.48 0.50 0.49 0.39 0.30 0.28 0.31 0.36 0.35 0.32 0.32 0.35 0.37 0.37 0.40 0.48 0.54"}, "peaks_in_eV_(and_Mb)": {"r²SCAN, whole hole": "534.3 (1.15), 537.7 (0.78), 543.7 (0.37)", "r²SCAN, half a hole": "534.5 (1.22), 538.0 (0.94), 540.4 (0.72), 543.3 (0.43)", "LAK, whole hole": "534.2 (1.14), 537.7 (0.75)"}, "edge_eV": {"r²SCAN, whole hole": 532.07, "r²SCAN, half a hole": 531.97, "LAK, whole hole": 532.05}, "mean_energy_eV": {"r²SCAN, whole hole": 538.55, "r²SCAN, half a hole": 538.75, "LAK, whole hole": 538.54}}, {"O": "atom 110", "neighbours_(and_how_many_O_each_metal_has)": "Zn at 1.98 Å (4 O), Zn at 1.99 Å (5 O), In at 2.12 Å (6 O), In at 2.26 Å (5 O)", "initial-state_shift_in_r²SCAN_eV": 0.08, "cross-section_in_Mb_at_every_0.5_eV_from_528_eV": {"r²SCAN, whole hole": "0.00 0.00 0.00 0.00 0.00 0.02 0.06 0.14 0.29 0.52 0.73 0.77 0.79 0.87 1.07 1.12 0.89 0.73 0.72 0.76 0.74 0.67 0.60 0.58 0.58 0.53 0.47 0.39 0.33 0.31 0.33 0.36 0.32 0.29 0.27 0.29 0.34 0.36 0.35 0.36 0.41"}, "peaks_in_eV_(and_Mb)": {"r²SCAN, whole hole": "535.3 (1.15), 537.6 (0.76), 543.4 (0.36)", "r²SCAN, half a hole": "535.3 (1.17), 537.1 (0.97), 543.0 (0.46)", "LAK, whole hole": "535.2 (1.14), 537.6 (0.72), 543.5 (0.35)"}, "edge_eV": {"r²SCAN, whole hole": 531.88, "r²SCAN, half a hole": 531.77, "LAK, whole hole": 531.84}, "mean_energy_eV": {"r²SCAN, whole hole": 538.35, "r²SCAN, half a hole": 538.54, "LAK, whole hole": 538.31}}, {"O": "atom 73", "neighbours_(and_how_many_O_each_metal_has)": "Zn at 1.98 Å (4 O), Zn at 2.08 Å (4 O), In at 2.14 Å (6 O), In at 2.16 Å (6 O)", "initial-state_shift_in_r²SCAN_eV": -0.04, "cross-section_in_Mb_at_every_0.5_eV_from_528_eV": {"r²SCAN, whole hole": "0.00 0.00 0.00 0.00 0.00 0.02 0.06 0.12 0.25 0.45 0.69 0.86 0.88 0.85 0.91 0.95 0.89 0.84 0.85 0.77 0.71 0.77 0.80 0.69 0.59 0.56 0.54 0.47 0.38 0.30 0.25 0.24 0.22 0.21 0.23 0.24 0.24 0.28 0.32 0.33 0.33"}, "peaks_in_eV_(and_Mb)": {"r²SCAN, whole hole": "533.8 (0.89), 535.4 (0.95), 538.8 (0.81)", "r²SCAN, half a hole": "533.6 (0.82), 536.7 (1.07), 538.7 (0.99)", "LAK, whole hole": "533.9 (0.87), 535.4 (0.94), 538.9 (0.78)"}, "edge_eV": {"r²SCAN, whole hole": 532.01, "r²SCAN, half a hole": 531.81, "LAK, whole hole": 532.01}, "mean_energy_eV": {"r²SCAN, whole hole": 538.18, "r²SCAN, half a hole": 538.4, "LAK, whole hole": 538.17}}, {"O": "atom 153", "neighbours_(and_how_many_O_each_metal_has)": "In at 2.12 Å (5 O), Zn at 2.15 Å (4 O), In at 2.17 Å (6 O), In at 2.29 Å (6 O)", "initial-state_shift_in_r²SCAN_eV": 0.11, "cross-section_in_Mb_at_every_0.5_eV_from_528_eV": {"r²SCAN, whole hole": "0.00 0.00 0.00 0.00 0.01 0.03 0.10 0.25 0.55 0.97 1.12 0.96 0.82 0.69 0.65 0.66 0.61 0.61 0.61 0.59 0.59 0.64 0.68 0.68 0.63 0.58 0.52 0.46 0.42 0.39 0.35 0.32 0.28 0.26 0.27 0.30 0.33 0.35 0.36 0.35 0.33"}, "peaks_in_eV_(and_Mb)": {"r²SCAN, whole hole": "532.9 (1.13), 539.3 (0.69)", "r²SCAN, half a hole": "533.2 (1.10), 539.1 (0.86), 546.7 (0.41)", "LAK, whole hole": "532.9 (1.07), 539.4 (0.66)"}, "edge_eV": {"r²SCAN, whole hole": 531.51, "r²SCAN, half a hole": 531.35, "LAK, whole hole": 531.47}, "mean_energy_eV": {"r²SCAN, whole hole": 538.15, "r²SCAN, half a hole": 538.25, "LAK, whole hole": 538.13}}, {"O": "atom 162", "neighbours_(and_how_many_O_each_metal_has)": "Ga at 1.85 Å (4 O), Zn at 2.06 Å (4 O), In at 2.08 Å (5 O)", "initial-state_shift_in_r²SCAN_eV": 0.21, "cross-section_in_Mb_at_every_0.5_eV_from_528_eV": {"r²SCAN, whole hole": "0.00 0.00 0.00 0.00 0.00 0.02 0.07 0.18 0.34 0.51 0.70 0.88 1.05 1.10 1.03 0.96 0.88 0.83 0.73 0.65 0.60 0.54 0.51 0.49 0.48 0.47 0.43 0.40 0.37 0.33 0.28 0.25 0.25 0.28 0.31 0.36 0.41 0.45 0.47 0.46 0.45"}, "peaks_in_eV_(and_Mb)": {"r²SCAN, whole hole": "534.3 (1.10)", "r²SCAN, half a hole": "534.2 (1.07), 536.1 (1.15)", "LAK, whole hole": "534.3 (1.10), 546.8 (0.47)"}, "edge_eV": {"r²SCAN, whole hole": 531.72, "r²SCAN, half a hole": 531.7, "LAK, whole hole": 531.67}, "mean_energy_eV": {"r²SCAN, whole hole": 538.37, "r²SCAN, half a hole": 538.61, "LAK, whole hole": 538.33}}, {"O": "atom 140", "neighbours_(and_how_many_O_each_metal_has)": "Zn at 1.87 Å (4 O), Ga at 1.97 Å (5 O), In at 2.13 Å (6 O), In at 2.34 Å (7 O)", "initial-state_shift_in_r²SCAN_eV": 0.13, "cross-section_in_Mb_at_every_0.5_eV_from_528_eV": {"r²SCAN, whole hole": "0.00 0.00 0.00 0.00 0.00 0.01 0.02 0.07 0.17 0.34 0.63 1.00 1.33 1.34 0.99 0.77 0.69 0.58 0.53 0.56 0.53 0.50 0.49 0.43 0.40 0.43 0.48 0.45 0.44 0.46 0.46 0.49 0.53 0.50 0.48 0.50 0.51 0.51 0.51 0.50 0.48"}, "peaks_in_eV_(and_Mb)": {"r²SCAN, whole hole": "534.2 (1.40), 544.0 (0.53)", "r²SCAN, half a hole": "534.3 (1.29), 540.6 (0.56), 546.9 (0.59)", "LAK, whole hole": "534.2 (1.30), 544.0 (0.51)"}, "edge_eV": {"r²SCAN, whole hole": 532.28, "r²SCAN, half a hole": 532.18, "LAK, whole hole": 532.15}, "mean_energy_eV": {"r²SCAN, whole hole": 539.05, "r²SCAN, half a hole": 539.17, "LAK, whole hole": 539.01}}, {"O": "atom 130", "neighbours_(and_how_many_O_each_metal_has)": "Ga at 1.89 Å (4 O), Zn at 2.06 Å (6 O), Ga at 2.12 Å (5 O), In at 2.14 Å (5 O)", "initial-state_shift_in_r²SCAN_eV": -0.14, "cross-section_in_Mb_at_every_0.5_eV_from_528_eV": {"r²SCAN, whole hole": "0.00 0.00 0.00 0.00 0.00 0.01 0.03 0.08 0.18 0.31 0.45 0.58 0.73 0.94 1.04 1.05 0.92 0.76 0.77 0.88 0.89 0.85 0.86 0.85 0.82 0.70 0.55 0.44 0.39 0.37 0.33 0.32 0.30 0.29 0.32 0.37 0.39 0.38 0.35 0.34 0.32"}, "peaks_in_eV_(and_Mb)": {"r²SCAN, whole hole": "535.3 (1.06), 537.7 (0.91), 546.0 (0.39)", "r²SCAN, half a hole": "535.2 (1.08), 537.4 (0.98), 539.2 (1.15), 545.9 (0.46)", "LAK, whole hole": "535.3 (1.03), 537.8 (0.89), 546.1 (0.39)"}, "edge_eV": {"r²SCAN, whole hole": 532.28, "r²SCAN, half a hole": 532.24, "LAK, whole hole": 532.25}, "mean_energy_eV": {"r²SCAN, whole hole": 538.75, "r²SCAN, half a hole": 539.12, "LAK, whole hole": 538.77}}, {"O": "atom 160", "neighbours_(and_how_many_O_each_metal_has)": "Zn at 1.95 Å (4 O), Zn at 2.07 Å (4 O), In at 2.18 Å (5 O), In at 2.22 Å (5 O)", "initial-state_shift_in_r²SCAN_eV": 0.35, "cross-section_in_Mb_at_every_0.5_eV_from_528_eV": {"r²SCAN, whole hole": "0.00 0.00 0.00 0.00 0.00 0.01 0.06 0.22 0.47 0.67 0.76 0.79 0.80 0.84 0.88 0.91 0.84 0.72 0.66 0.69 0.75 0.74 0.69 0.68 0.62 0.50 0.43 0.38 0.34 0.33 0.32 0.30 0.28 0.27 0.32 0.38 0.41 0.40 0.37 0.35 0.35"}, "peaks_in_eV_(and_Mb)": {"r²SCAN, whole hole": "535.4 (0.91), 538.1 (0.76), 546.0 (0.41)", "r²SCAN, half a hole": "533.2 (0.80), 535.6 (1.02), 539.2 (0.98), 545.8 (0.48)", "LAK, whole hole": "535.3 (0.92), 538.1 (0.72), 545.9 (0.41)"}, "edge_eV": {"r²SCAN, whole hole": 531.58, "r²SCAN, half a hole": 531.36, "LAK, whole hole": 531.47}, "mean_energy_eV": {"r²SCAN, whole hole": 538.35, "r²SCAN, half a hole": 538.51, "LAK, whole hole": 538.29}}], "mean_spectrum_of_those_atoms": {"cross-section_in_Mb_at_every_0.5_eV_from_528_eV": {"r²SCAN, whole hole": "0.00 0.00 0.00 0.00 0.00 0.02 0.06 0.15 0.31 0.53 0.72 0.85 0.94 0.97 0.94 0.89 0.79 0.71 0.70 0.71 0.70 0.68 0.66 0.62 0.57 0.53 0.49 0.42 0.37 0.35 0.33 0.33 0.32 0.30 0.32 0.35 0.37 0.39 0.39 0.40 0.40", "r²SCAN, half a hole": "0.00 0.00 0.00 0.00 0.01 0.04 0.10 0.20 0.33 0.50 0.67 0.80 0.90 0.96 1.01 1.00 0.93 0.88 0.88 0.86 0.85 0.85 0.85 0.81 0.76 0.71 0.63 0.54 0.47 0.43 0.41 0.39 0.36 0.36 0.38 0.41 0.43 0.44 0.44 0.44 0.44", "LAK, whole hole": "0.00 0.00 0.00 0.00 0.00 0.02 0.06 0.16 0.33 0.54 0.72 0.84 0.93 0.95 0.93 0.87 0.75 0.67 0.67 0.68 0.67 0.65 0.63 0.59 0.54 0.51 0.47 0.41 0.36 0.34 0.32 0.32 0.31 0.30 0.31 0.34 0.37 0.38 0.39 0.39 0.39"}, "peaks_in_eV_(and_Mb)": {"r²SCAN, whole hole": "534.4 (0.97)", "r²SCAN, half a hole": "535.1 (1.02)", "LAK, whole hole": "534.3 (0.96)"}, "edge_eV": {"r²SCAN, whole hole": 531.84, "r²SCAN, half a hole": 531.72, "LAK, whole hole": 531.79}, "mean_energy_eV": {"r²SCAN, whole hole": 538.47, "r²SCAN, half a hole": 538.67, "LAK, whole hole": 538.45}}, "run_times": ["r²SCAN ground state, with core levels and field gradients, in VASP (168 atoms): 914 s on 16 vCPUs (Intel Xeon).", "r²SCAN single point with a core hole, and its absorption at that density, in VASP, 8 runs (168 atoms): 1,599 to 3,676 s each on 16 vCPUs (AMD EPYC, Intel Xeon).", "r²SCAN single point with half a core hole, and its absorption at that density, in VASP, 8 runs (168 atoms): 966 to 3,201 s each on 16 vCPUs (AMD EPYC, Intel Xeon).", "LAK single point with a core hole, and its absorption at that density, in VASP, 8 runs (168 atoms): 1,687 to 4,061 s each on 16 vCPUs (AMD EPYC).", "LAK ground state, with core levels and field gradients, in VASP (168 atoms): 551 s on 16 vCPUs (AMD EPYC)."]}